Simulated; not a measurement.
{"formula": "MnCoNiGa", "space_group": "F-43m", "property": "magnetic ground state among collinear orders", "method": {"name": "r²SCAN", "program": "dft", "known_error": "On metals of V to Ni other than oxides and halides in our tests, it told rightly whether a magnet has a net moment or is an antiferromagnet in 82 of 96, made strong magnets' net moments 14% too large on average, and gave moments to 13 of 22 that have no magnetic order. Its competing phases and elements may have used one too. Put on one zero, their energies agreed within 0.13 meV per atom in nine of ten, but about one magnetic run in fifty ended in another state."}, "notes": ["The moments are spins alone, and a site's is that within a sphere whose radius is about 0.4 of its atom's shortest bond.", "The polarisation is averaged over about 0.1 eV.", "Moments that are too large can reverse the polarisation's sign, as they do in iron.", "In our tests r²SCAN made most magnetic metals' net moments too large, a few by over half. A weak moment can be several times too large, and even a large one may not be real."], "caution": "Some of these results are doubtful; see the notes after them.", "structure": {"cell": {"a": 5.739}, "sites": [["Mn", "4a", 0, 0, 0], ["Co", "4c", 0.25, 0.25, 0.25], ["Ni", "4d", 0.75, 0.75, 0.75], ["Ga", "4b", 0.5, 0.5, 0.5]], "relaxed_in": "r²SCAN", "starting_structure": "a calculated one from the Open Quantum Materials Database"}, "values": {"magnetic_order": "ferromagnetic", "kind_of_order_is_decided_in_this_method": true, "net_moment_μB_per_formula_unit": 5.05, "magnetisation_T": 1.25, "site_moments_μB": {"Mn": 3.38, "Co": 1.32, "Ni": 0.57, "Ga": -0.07}, "spin_polarisation_at_fermi_level_percent": 66, "list_of_orders": [{"order": "parallel spins", "energy_meV_per_magnetic_atom": 0}, {"order": "spins opposed in 1/4 of the Co–Mn pairs at 2.49 Å, none of the Co–Co pairs at 4.06 Å and 1/4 of the Co–Mn pairs at 4.76 Å", "energy_meV_per_magnetic_atom": 92}, {"order": "spins opposed in 1/4 of the Co–Mn pairs at 2.49 Å, half of the Co–Co pairs at 4.06 Å and 7/12 of the Co–Mn pairs at 4.76 Å", "energy_meV_per_magnetic_atom": 119}]}, "measured": ["Measured: saturation moment per atom 1.117 μB (5 K, SQUID magnetometry)."], "ground_state": {"method": "r²SCAN", "program": "dft", "energy_above_hull_meV_per_atom": 0}, "notes_on_the_results": {"notes": ["By their coarse meshes of k-points, the list's energies can be several meV off.", "This is the lowest state found from ten collinear starts. The list's distances and energies, per Mn or Co or Ni atom, are from rougher runs with fewer k-points, on the structure relaxed from parallel spins. With the two compared states relaxed and with the full k-points, the best other state of short period (spins opposed in 1/4 of the Co–Mn pairs at 2.49 Å, half of Co–Co at 4.06 Å and 3/4 of Co–Mn at 4.76 Å) lies 134 meV per Mn or Co or Ni atom higher. An order that turns over less often, as with two layers up and two down, or unevenly, as with one spin in four, lies closer to parallel spins, at +92 meV per Mn or Co or Ni atom in the rougher runs, but isn't counted as the best other state. At least one more order whose period is longer than the shortest in its direction lies closer too, and isn't counted either. The list leaves out further states, from +138 up.", "It isn't a half-metal: the minority spin has a gap of 0.39 eV, but the Fermi level lies 0.24 eV below it."]}}